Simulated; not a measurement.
{"material": "amorphous Al₀.₉Zn₀.₁O₁.₄₅ on 4H-SiC", "family": "amorphous insulators on GaN and silicon carbide", "design": {"channel": "4H-SiC", "host": "Al", "guest": "Zn", "share": 0.1, "nitrogen": 0}, "what": "one cell of amorphous Al₀.₉Zn₀.₁O₁.₄₅", "formula": "Al46Zn5O74", "method": "Quenched from the melt with the learned potential PET-MAD, which also gave the vibrations, and relaxed with its cell in r²SCAN (our DFT code). The gap with vibrations is from one snapshot, so its difference from the gap at rest is noisy. A gap is at Γ. It passes over one filled level for every 20 anions, and up to as many empty ones that are spread over fewer than ten atoms. Our DFT code is version 0.2.0, and VASP is version 6.6.1, in our patched build r10. PET-MAD gives forces in two ways, as the gradient of its energy and by a quicker direct prediction, which needn't agree with it. This cell was quenched with the gradient, and the glasses in the method's own check against measurements with the direct forces. The optical permittivity is from r²SCAN in VASP.", "check_against_measurements": {"summary": "Barriers for holes were compared with 18 photoemission values from three groups, mostly of simple oxides on GaN. A change of insulator within one group's values was 0.63 eV off, against 1.03 eV for predicting no change, but among the metal oxides alone it was hardly better than predicting no change. Barriers for electrons failed the same check (1.6 eV off, no better than no change), and oxynitrides, the interface's own dipole and the other properties are unchecked.", "properties": {"barrier for holes": {"bar": "missed, with an error in a change of 0.63 eV, where 0.5 was allowed and predicting no change gives 1.03", "least_change_taken_as_resolved": "0.65 eV"}}, "failed": {"barrier for electrons": "an error in a change of 1.63 eV, against a bar of 0.50 and 1.60 for predicting no change"}}, "known_limit": "Against 12 measured cases on GaN and SiC, ten of this method's conduction edges were within about 0.8 eV, as often high as low. MgO's was about 3 eV too low, and that of an oxide of Al and Ti 1.5 eV too high. So a change in the barrier for electrons between insulators was no better than predicting none.", "caveats": ["By our own rule, a cell is partly crystallised if its cations' strongest Bragg peak is over half a perfect crystal's. Glassy ones have 0.15 to 0.4 of it, and some lie between.", "The hybrid's gaps of these glasses can miss those of real films by about 2 eV either way. Silica's is 9.9 eV against a measured 8.9 (Afanas'ev and Stesmans, 2000), and MgO's barriers on GaN are 2.3 eV for holes and 0.1 for electrons, against a measured 1.2 and 2.8 (Supardan and colleagues, 2019)."], "quench_ps": 14.4, "partly_crystallised": false, "density_g_cm3": 3.226, "optical_permittivity_zz": 2.782, "gap_ev": {"r2scan": 4.113, "hse06": 5.257, "dielectric_dependent_pbe0": 7.114, "dielectric_dependent_pbe0_with_vibrations": 6.958}, "cations": {"Al": {"anions_around": 4.435, "median_bond_angstrom": 1.801}, "Zn": {"anions_around": 4.0, "median_bond_angstrom": 1.993}}, "largest_force_left_ev_angstrom": 0.022, "structure_from_learned_potential": {"lattice_angstrom": [[11.251, 0.0, 0.0], [0.0, 11.251, 0.0], [0.0, 0.0, 11.251]], "sites_fractional": [["Al", 0.5949, 0.0479, 0.7257], ["O", 0.2201, 0.0735, 0.6331], ["O", 0.8275, 0.589, 0.2424], ["O", 0.7816, 0.0769, 0.4169], ["Al", 0.2093, 0.3414, 0.8501], ["Al", 0.0751, 0.7348, 0.7175], ["O", 0.1614, 0.8646, 0.7236], ["Al", 0.4341, 0.9809, 0.343], ["Al", 0.7361, 0.4263, 0.4993], ["Al", 0.8144, 0.1224, 0.5725], ["Al", 0.2365, 0.5612, 0.3586], ["O", 0.6944, 0.9641, 0.0975], ["O", 0.7472, 0.4573, 0.666], ["O", 0.5837, 0.4763, 0.5207], ["O", 0.975, 0.4465, 0.9116], ["Al", 0.301, 0.5841, 0.7824], ["Al", 0.7129, 0.4847, 0.235], ["O", 0.1231, 0.3605, 0.7101], ["Al", 0.0977, 0.8132, 0.3624], ["Al", 0.1246, 0.7487, 0.0171], ["O", 0.2736, 0.7744, 0.0565], ["Al", 0.8239, 0.5969, 0.632], ["O", 0.9442, 0.2555, 0.3055], ["O", 0.4152, 0.8435, 0.2725], ["O", 0.0784, 0.9382, 0.469], ["O", 0.7198, 0.8146, 0.2846], ["O", 0.458, 0.1059, 0.6709], ["Zn", 0.9343, 0.597, 0.8504], ["O", 0.5602, 0.7139, 0.4955], ["O", 0.0979, 0.4825, 0.3101], ["Zn", 0.5221, 0.3892, 0.915], ["O", 0.573, 0.5497, 0.2707], ["O", 0.3112, 0.5967, 0.2158], ["Al", 0.9948, 0.2885, 0.6421], ["O", 0.5661, 0.3285, 0.7054], ["O", 0.7542, 0.1778, 0.2093], ["O", 0.5147, 0.0779, 0.2613], ["O", 0.7045, 0.1477, 0.6868], ["O", 0.5002, 0.9655, 0.4817], ["Al", 0.8539, 0.4614, 0.0163], ["Al", 0.3094, 0.85, 0.7674], ["O", 0.9902, 0.1465, 0.5701], ["O", 0.9662, 0.4446, 0.1262], ["Al", 0.5307, 0.8409, 0.5682], ["Al", 0.6727, 0.6489, 0.8659], ["Al", 0.6373, 0.915, 0.9593], ["Zn", 0.574, 0.8112, 0.1866], ["Al", 0.9922, 0.5708, 0.2213], ["Al", 0.4328, 0.7639, 0.9836], ["Al", 0.6293, 0.0859, 0.165], ["O", 0.2185, 0.7186, 0.3738], ["O", 0.1612, 0.8854, 0.2382], ["O", 0.3609, 0.3077, 0.8183], ["O", 0.3353, 0.1592, 0.0613], ["O", 0.5795, 0.037, 0.8773], ["O", 0.9939, 0.3969, 0.5265], ["Al", 0.7807, 0.855, 0.7161], ["O", 0.8003, 0.8856, 0.8729], ["O", 0.7289, 0.3807, 0.3468], ["Al", 0.0969, 0.4946, 0.621], ["Al", 0.0558, 0.9676, 0.1615], ["O", 0.482, 0.9035, 0.0377], ["O", 0.1539, 0.1789, 0.8701], ["O", 0.5731, 0.2045, 0.0762], ["O", 0.3556, 0.7209, 0.8431], ["Al", 0.8278, 0.7053, 0.3552], ["Al", 0.0512, 0.3473, 0.3846], ["O", 0.0262, 0.8731, 0.043], ["Al", 0.5316, 0.5858, 0.4204], ["Al", 0.2903, 0.7626, 0.222], ["O", 0.7469, 0.6943, 0.7274], ["O", 0.4997, 0.6695, 0.0878], ["O", 0.5915, 0.7728, 0.9053], ["O", 0.1737, 0.3393, 0.0184], ["Al", 0.3484, 0.4548, 0.5415], ["O", 0.7302, 0.4095, 0.1004], ["Al", 0.3159, 0.2282, 0.4045], ["O", 0.7897, 0.274, 0.5185], ["Al", 0.8051, 0.9449, 0.328], ["Al", 0.9208, 0.1626, 0.1729], ["O", 0.3686, 0.2979, 0.543], ["Al", 0.7912, 0.2331, 0.3592], ["Zn", 0.9536, 0.1728, 0.8788], ["O", 0.0355, 0.7406, 0.8752], ["O", 0.5712, 0.5382, 0.8279], ["Al", 0.1652, 0.0338, 0.7843], ["O", 0.1828, 0.6254, 0.6852], ["Al", 0.0924, 0.4711, 0.0184], ["Al", 0.1861, 0.1872, 0.0297], ["O", 0.4006, 0.5148, 0.6762], ["Al", 0.4317, 0.2602, 0.139], ["O", 0.8698, 0.2052, 0.0254], ["Al", 0.1265, 0.093, 0.5052], ["O", 0.2189, 0.5036, 0.8873], ["O", 0.6922, 0.3181, 0.8967], ["O", 0.8654, 0.844, 0.4357], ["O", 0.2982, 0.9787, 0.8556], ["Al", 0.9473, 0.9032, 0.5511], ["O", 0.4535, 0.4088, 0.0778], ["O", 0.9417, 0.7931, 0.6591], ["Al", 0.4494, 0.5433, 0.1616], ["O", 0.2014, 0.485, 0.5047], ["O", 0.8873, 0.2679, 0.7508], ["O", 0.989, 0.7104, 0.3123], ["O", 0.8001, 0.591, 0.4779], ["Al", 0.7178, 0.2629, 0.0415], ["O", 0.0773, 0.1172, 0.1188], ["O", 0.0829, 0.6192, 0.089], ["O", 0.3161, 0.0674, 0.425], ["Al", 0.429, 0.2579, 0.6882], ["O", 0.0139, 0.0118, 0.8357], ["O", 0.3862, 0.5349, 0.4161], ["Al", 0.5658, 0.4834, 0.6803], ["O", 0.9712, 0.5774, 0.6811], ["Zn", 0.4195, 0.0461, 0.9614], ["O", 0.8439, 0.9801, 0.6335], ["O", 0.1573, 0.2298, 0.4203], ["Al", 0.7268, 0.298, 0.7439], ["O", 0.3889, 0.8697, 0.6384], ["Al", 0.3684, 0.0176, 0.5746], ["Al", 0.9529, 0.8877, 0.9038], ["O", 0.9215, 0.0048, 0.2333], ["O", 0.3716, 0.2888, 0.2786], ["O", 0.7935, 0.5936, 0.9495], ["O", 0.6317, 0.9008, 0.6742]]}, "structure_after_r2scan": {"lattice_angstrom": [[11.062, -0.069, 0.134], [-0.069, 11.188, -0.282], [0.134, -0.282, 11.454]], "sites_fractional": [["Al", 0.5859, 0.0555, 0.7339], ["O", 0.215, 0.0724, 0.6343], ["O", 0.8266, 0.5815, 0.2444], ["O", 0.7855, 0.072, 0.4301], ["Al", 0.2083, 0.3436, 0.8465], ["Al", 0.0755, 0.7249, 0.7129], ["O", 0.1542, 0.8622, 0.7228], ["Al", 0.4326, 0.9762, 0.347], ["Al", 0.7425, 0.4325, 0.5041], ["Al", 0.8196, 0.1134, 0.5802], ["Al", 0.2416, 0.5618, 0.3585], ["O", 0.6765, 0.9589, 0.1069], ["O", 0.7491, 0.474, 0.6638], ["O", 0.5832, 0.4811, 0.5179], ["O", 0.9715, 0.4405, 0.9191], ["Al", 0.3038, 0.5838, 0.7796], ["Al", 0.7156, 0.4697, 0.241], ["O", 0.1288, 0.3578, 0.7061], ["Al", 0.0994, 0.8156, 0.3582], ["Al", 0.1218, 0.7461, 0.0137], ["O", 0.2729, 0.7631, 0.0567], ["Al", 0.8451, 0.6191, 0.6261], ["O", 0.9463, 0.2545, 0.3093], ["O", 0.42, 0.84, 0.268], ["O", 0.0772, 0.9363, 0.4681], ["O", 0.7257, 0.8114, 0.2794], ["O", 0.4533, 0.11, 0.6732], ["Zn", 0.9329, 0.5831, 0.8498], ["O", 0.5791, 0.7212, 0.4909], ["O", 0.099, 0.4827, 0.3126], ["Zn", 0.5109, 0.3939, 0.9064], ["O", 0.5764, 0.5449, 0.2686], ["O", 0.315, 0.5914, 0.215], ["Al", 0.9944, 0.2893, 0.6419], ["O", 0.5719, 0.3316, 0.69], ["O", 0.7539, 0.1636, 0.232], ["O", 0.5064, 0.0838, 0.2753], ["O", 0.7064, 0.142, 0.6906], ["O", 0.4979, 0.9647, 0.4825], ["Al", 0.8536, 0.4696, 0.0276], ["Al", 0.3048, 0.8492, 0.7649], ["O", 0.9891, 0.1434, 0.5729], ["O", 0.9684, 0.4401, 0.1286], ["Al", 0.5299, 0.8443, 0.5659], ["Al", 0.6767, 0.6505, 0.8683], ["Al", 0.6256, 0.922, 0.9647], ["Zn", 0.5838, 0.8099, 0.1835], ["Al", 0.9944, 0.5672, 0.2261], ["Al", 0.4301, 0.7625, 0.9822], ["Al", 0.6238, 0.09, 0.1785], ["O", 0.2198, 0.7209, 0.3679], ["O", 0.1633, 0.8874, 0.2367], ["O", 0.3646, 0.3157, 0.8133], ["O", 0.3296, 0.1667, 0.0583], ["O", 0.5795, 0.0454, 0.883], ["O", 0.9982, 0.3932, 0.5286], ["Al", 0.7618, 0.8666, 0.7333], ["O", 0.7956, 0.8973, 0.8835], ["O", 0.7332, 0.376, 0.3548], ["Al", 0.1069, 0.4881, 0.6181], ["Al", 0.0613, 0.9719, 0.1625], ["O", 0.4667, 0.9095, 0.0275], ["O", 0.1498, 0.1845, 0.8671], ["O", 0.5733, 0.2035, 0.0888], ["O", 0.3545, 0.7251, 0.8401], ["Al", 0.8262, 0.7049, 0.3549], ["Al", 0.0576, 0.3459, 0.386], ["O", 0.0316, 0.8769, 0.0408], ["Al", 0.5418, 0.5902, 0.4187], ["Al", 0.2921, 0.7571, 0.2181], ["O", 0.758, 0.7052, 0.7348], ["O", 0.5026, 0.6729, 0.0849], ["O", 0.592, 0.7753, 0.9059], ["O", 0.18, 0.3466, 0.0147], ["Al", 0.3629, 0.4575, 0.5322], ["O", 0.7292, 0.4026, 0.1], ["Al", 0.3202, 0.224, 0.3999], ["O", 0.7876, 0.2754, 0.5309], ["Al", 0.8078, 0.9443, 0.3305], ["Al", 0.9119, 0.1611, 0.1751], ["O", 0.3768, 0.2977, 0.5349], ["Al", 0.7942, 0.2274, 0.3741], ["Zn", 0.9434, 0.1762, 0.8781], ["O", 0.0295, 0.7395, 0.8709], ["O", 0.5699, 0.5414, 0.8266], ["Al", 0.1593, 0.0348, 0.7814], ["O", 0.1923, 0.6221, 0.6805], ["Al", 0.0923, 0.473, 0.019], ["Al", 0.1802, 0.1937, 0.0243], ["O", 0.405, 0.513, 0.6726], ["Al", 0.427, 0.2678, 0.137], ["O", 0.8533, 0.1933, 0.0281], ["Al", 0.1297, 0.0903, 0.5038], ["O", 0.2153, 0.5088, 0.8835], ["O", 0.6775, 0.3147, 0.8866], ["O", 0.8579, 0.8456, 0.4355], ["O", 0.292, 0.9832, 0.8501], ["Al", 0.9478, 0.8882, 0.5499], ["O", 0.4561, 0.4099, 0.0732], ["O", 0.959, 0.7548, 0.6167], ["Al", 0.4572, 0.5463, 0.1584], ["O", 0.2098, 0.4751, 0.4974], ["O", 0.8866, 0.2723, 0.7527], ["O", 0.9891, 0.7104, 0.3112], ["O", 0.8078, 0.5921, 0.4773], ["Al", 0.7064, 0.2621, 0.023], ["O", 0.0725, 0.1214, 0.1147], ["O", 0.0763, 0.6219, 0.0888], ["O", 0.3101, 0.0628, 0.4299], ["Al", 0.4298, 0.2648, 0.6787], ["O", 0.0088, 0.0132, 0.8403], ["O", 0.3912, 0.5523, 0.4193], ["Al", 0.5739, 0.4887, 0.6773], ["O", 0.9787, 0.5646, 0.6899], ["Zn", 0.4103, 0.0491, 0.9587], ["O", 0.851, 0.9657, 0.6456], ["O", 0.1587, 0.2249, 0.4198], ["Al", 0.7262, 0.3005, 0.7346], ["O", 0.3837, 0.8683, 0.635], ["Al", 0.3639, 0.0166, 0.5768], ["Al", 0.9517, 0.8901, 0.9098], ["O", 0.9234, 0.0032, 0.2346], ["O", 0.3686, 0.2948, 0.2784], ["O", 0.7912, 0.5934, 0.9544], ["O", 0.62, 0.9063, 0.6808]]}, "run_times": ["r²SCAN and HSE06 on the channel's crystal in our DFT code (8 atoms): 8 s on 16 vCPUs (Intel Xeon).", "melt and quench of the insulator on the channel with PET-MAD, 10 runs (300 atoms): 976 to 2,185 s each on 16 vCPUs (AMD EPYC).", "r²SCAN relaxation of the stack in our DFT code, 10 runs (396 atoms): 149 to 284 s each on 16 vCPUs (AMD EPYC, Intel Xeon).", "melt, quench and vibrations of the glass with PET-MAD, on its energy's gradient, 6 runs (125 atoms): 4,056 to 4,345 s each on 4 vCPUs (AMD EPYC).", "r²SCAN relaxation of the glass in our DFT code, 6 runs (125 atoms): 143 to 353 s each on 16 vCPUs (AMD EPYC, Intel Xeon).", "levels of the glass in our DFT code, once with HSE06 and twice with dielectric-dependent PBE0, 6 runs (125 atoms): 136 to 232 s each on 16 vCPUs (AMD EPYC, Intel Xeon)."]}